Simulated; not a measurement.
{"formula": "Mg2FeTeO6", "space_group": "P1", "property": "orbital make-up of the electronic states", "method": {"name": "r²SCAN+U (U = 2.5 eV on Fe), with Löwdin's projections of the states", "program": "our DFT code", "known_error": "In our tests on eleven compounds of Cr to Ni, VASP's U, which acts on other orbitals than our DFT code's, gave the d states 1 to 9 points more of the valence edge, in one made the lowest empty state another band's, and moved the d states' centre up by up to 0.4 eV and the anion's p down by up to 0.6 in the five where those were compared, while another choice of orbitals often changes a share by 10 to 60% of itself."}, "notes": ["Our DFT code projects the states on free atoms' orbitals, made orthogonal by Löwdin's method, and our own script averages over energy, so counts and shares are approximate.", "A shell's centre is the mean energy of the middle 80% of its filled states, over all its element's atoms, and its marks are the means around their 10% and 90% points. Its count includes its share of the bonds, so a formally empty shell has one too.", "What a shell has below the lowest energy that is counted, as in the 2s bands of N, O and F, is left out, so its count can be short.", "Energies are from the valence-band top, and states are counted down to −12 eV, or −17 for Te 5s. A shell may have gaps between its marks, so its centre is a mean and needn't be a level. Weight in a distant band can pull a mark far out, and the centre too.", "The U lowers the filled states of the shell that it acts on and raises the empty ones, so these figures depend on its size.", "The shares of the highest filled and the lowest empty state are means over any states that are degenerate with them. Those within 0.3 eV can differ, since a flatter band nearby can outweigh that state.", "These states are calculated without spin–orbit coupling, which would split Te 5p.", "The remaining notes are on the crystal's structure and ground state.", "In our tests on oxides, the gap in r²SCAN with a U missed measured ones by 0.5 eV on average, and was about as often too wide as too narrow.", "r²SCAN+U can choose the wrong magnetic order, or give one to a crystal that really has none."], "caution": "Some of these results are doubtful; see the notes after them.", "values": {"filled_shells": {"Fe 3d": {"electrons_per_atom": 6.2, "centre_eV": -3.35, "lower_mark_eV": -6.0, "upper_mark_eV": -0.3}, "Te 5s": {"electrons_per_atom": 0.7, "centre_eV": -10.99, "lower_mark_eV": -11.2, "upper_mark_eV": -9.4}, "Te 5p": {"electrons_per_atom": 1.2, "centre_eV": -7.02, "lower_mark_eV": -7.5, "upper_mark_eV": -5.0}, "O 2p": {"electrons_per_atom": 5.2, "centre_eV": -4.07, "lower_mark_eV": -7.1, "upper_mark_eV": -2.2}}, "shares_within_0.3_eV_of_the_valence_band_top_percent": {"Fe 3d": 88, "O 2p": 10, "the rest": 1}, "shares_within_0.3_eV_of_the_conduction_band_bottom_percent": {"O 2p": 32, "Te 5s": 22, "Te 5p": 1, "Fe 3d": 1, "the rest": 45}, "shares_of_the_highest_filled_state_percent": {"Fe 3d": 89, "O 2p": 10, "the rest": 1}, "shares_of_the_lowest_empty_state_percent": {"O 2p": 28, "Te 5s": 21, "Te 5p": 1, "the rest": 50}}, "structure": {"cell": {"a": 5.156, "b": 5.18, "c": 5.507, "alpha": 117.1, "beta": 91.07, "gamma": 119.43}, "sites": [["Mg", "1a", 0, 0, 0], ["Mg", "1a", 0.4911, 0.9807, 0.4755], ["Fe", "1a", 0.2818, 0.5599, 0.8455], ["Te", "1a", 0.7951, 0.5859, 0.3857], ["O", "1a", 0.0569, 0.4746, 0.1795], ["O", "1a", 0.1736, 0.0466, 0.6515], ["O", "1a", 0.4223, 0.1193, 0.1815], ["O", "1a", 0.5995, 0.7678, 0.6544], ["O", "1a", 0.6901, 0.7505, 0.1725], ["O", "1a", 0.8855, 0.472, 0.6578]], "relaxed_in": "r²SCAN+U (U = 2.5 eV on Fe)", "starting_structure": "a calculated one from the Alexandria database"}, "ground_state": {"method": "r²SCAN+U", "program": "our DFT code", "energy_above_hull_meV_per_atom": 61, "magnetic_order": "antiferromagnetic"}, "notes_on_the_results": {"notes": ["The rest of the states lies in shells that aren't named, such as most elements' outer s, or in no orbital, as between the atoms. At the conduction-band bottom it is so large that the named shells are a poor description. Most metals' empty p shells aren't projected on, so their neighbours' counts and shares take in part of that weight.", "The remaining notes are on the crystal's structure and ground state.", "The electrons with a U may settle in several states, and this is the lowest that a search found in this cell."]}, "run_times": {"this_property": ["Our DFT code, r²SCAN+U single point with density of states (20 atoms, 100 k-points, 880-point k-mesh for the density of states, spin-polarised): 4.1 min on 16 vCPUs (AMD EPYC)."]}}